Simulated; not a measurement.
{"formula": "CsLaCuO3", "space_group": "C2/m", "property": "refractive index and optical absorption", "method": {"name": "r²SCAN by independent particles, moved to HSE06's gap, without excitons, local fields, phonons or spin–orbit coupling", "program": "dft", "known_error": "We have no test on magnets, and in our tests on 54 other crystals with direct gaps over 1.2 eV, it missed the refractive index measured below the gap by 3% on average."}, "notes": ["The onsets share the error of HSE06's gap. In our tests on nine magnetic oxides of copper, HSE06's gap was always wider than the measured one, by 1.4 eV on average.", "The remaining notes are on the crystal's structure and ground state.", "r²SCAN binds monovalent Cu in oxides too weakly against divalent Cu and the metal, by about 0.1 eV for each Cu atom in our test against measurement. So it makes Cu₂O unstable against CuO and Cu, though the real one is stable.", "r²SCAN can choose the wrong magnetic order, or give one to a crystal that really has none."], "caution": "Some of these results are doubtful; see the notes after them.", "values": {"refractive_index_at_long_wavelengths": 2.12, "electronic_permittivity": 4.55, "refractive_index_at_589_nm": 2.25, "refractive_index_at_589_nm_by_polarisation": {"along c": 1.91, "perpendicular to the bc plane": 2.06, "along b": 2.77}, "birefringence_at_long_wavelengths": 0.586, "birefringence_at_589_nm": 0.865, "abbe_number": 9.0, "onset_of_direct_absorption_at_1_per_μm_eV": 3.33, "onset_above_band_gap_eV": 0.3, "onset_of_direct_absorption_at_10_per_μm_eV": 3.33, "direct_absorption_at_589_nm_per_μm": 0, "efficiency_of_an_ideal_solar_cell_0.5_μm_thick_by_direct_absorption_percent": 1.9}, "structure": {"cell": {"a": 13.373, "b": 3.981, "c": 8.092, "beta": 104.41}, "sites": [["Cs", "4i", 0.1413, 0, 0.0634], ["La", "4i", 0.1489, 0, 0.5759], ["Cu", "4i", 0.4889, 0, 0.6925], ["O", "4i", 0.0104, 0, 0.3165], ["O", "4i", 0.3383, 0, 0.6208], ["O", "4i", 0.3633, 0, 0.2483]], "relaxed_in": "r²SCAN", "starting_structure": "a calculated one from the Alexandria database"}, "ground_state": {"method": "r²SCAN", "program": "dft", "energy_above_hull_meV_per_atom": 16, "magnetic_order": "antiferromagnetic"}, "notes_on_the_results": {"notes": ["Every transition is moved up by 2.17 eV, which makes the least direct gap 3.33 eV, as in HSE06. The band gap in HSE06 is 3.04 eV, and without phonons nothing is absorbed between the two.", "The transition across r²SCAN's least direct gap is allowed: its Kane energy 2|p|²/m is 1.13 eV, as a mean over polarisations. Several states lie at each end, and the Kane energy is summed over those at one end.", "Some polarisation reaches 1 per μm at 3.33 eV, and at 4.51 eV all of them do, a spread of 1.18 eV. The first polarisation lies along b and the last at 3° from c, 90° apart.", "Up to 10 eV, the mean ε₂, smoothed by 0.1 eV, has 5 peaks, of which the lowest in energy and the most prominent are 12 at 3.4 eV, 1.3 at 4.8 eV, 4.0 at 6.4 eV and 3.6 at 9.2 eV.", "The mean indices, the absorption, its onsets and the efficiency are from n and k averaged over the three principal polarisations, whose permittivities are the eigenvalues of the complex tensor. The electronic permittivity is the mean of those eigenvalues in the static limit, and so needn't be the mean index squared.", "Sunlight (AM1.5G) offers 1.7 mA/cm² above the band gap of 3.04 eV, of which a film 500 nm thick on a mirror, with no reflection at its front, absorbs 0.8 by direct transitions. With only the radiative loss of a perfect absorber with that gap, a film's efficiency would be 1.9%. That is as uncertain as the absorption near the edge.", "The shift exceeds the gap that it corrects, so the strength of the absorption near the edge is uncertain. Where that absorption is strong, the index is uncertain too, even at long wavelengths. In a magnet one shift for all transitions is crude, and those within an ion's own shell, which colour many such crystals, are missing. r²SCAN misplaces the f levels of La, so the transitions from or to them are unreliable.", "The remaining notes are on the crystal's structure and ground state.", "Without a U, the gap in r²SCAN of a compound with moments on an open d shell can be several times too narrow."]}, "run_times": {"this_property": ["HSE06 single point with band energies (24 atoms, 3×3×3 k-mesh, bands at 9 k-points, spin-polarised): 2.9 min on 16 vCPUs (Intel Xeon).", "r²SCAN single point with independent-particle optics (24 atoms, 100 k-points, 50-point k-mesh for the optics, 246 bands, k·p interpolation between the k-points, spin-polarised): 6.3 min on 16 vCPUs (Intel Xeon).", "r²SCAN single point with independent-particle optics (24 atoms, 100 k-points, 1 k-point for the optics, 81 empty bands, spin-polarised): 53 s on 16 vCPUs (Intel Xeon).", "Together these used 2.7 vCPU-hours."]}}